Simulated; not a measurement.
{"formula": "TeO2", "space_group": "P4_12_12", "property": "quasiparticle band gap", "method": {"name": "G₀W₀ from r²SCAN, without phonons or spin–orbit coupling, but for the values that name the coupling", "program": "dft", "known_error": "In our tests on 25 oxides such as SnO₂, CaO and LaAlO₃, G₀W₀ from r²SCAN missed 12 measured band gaps by 0.4 eV on average, either way, and lay 0.3 above 13 edges of absorption."}, "notes": ["For the gap with spin–orbit coupling, each band edge is moved as the coupling moves it in r²SCAN.", "Excitons absorb light below this gap: by some tens of meV in a covalent semiconductor, by up to several tenths of an eV in an oxide, and by 1 to 4 eV where molecular ions or separate groups, such as NO₂⁻ or VO₄³⁻, hold them.", "The DFT code gives the quasiparticle levels, and our own scripts extrapolate them in plane waves and k-points and interpolate them onto a denser mesh of k-points.", "Coordinates of k are in the reciprocal axes of the conventional cell."], "caution": "Some of these results are doubtful; see the notes after them.", "structure": {"cell": {"a": 4.845, "c": 7.7}, "sites": [["Te", "4a", 0.0299, 0.0299, 0], ["O", "8b", 0.1392, 0.2618, 0.1841]], "relaxed_in": "r²SCAN", "starting_structure": "a measured one from the Crystallography Open Database"}, "values": {"band_gap_eV": 4.59, "gap_type": "indirect, but nearly direct", "valence_top_at": "near k = (0.36, 0, 0)", "conduction_bottom_at": "near k = (0.25, 0.25, 0)", "least_direct_gap_eV": 4.66, "least_direct_gap_at": "near k = (0.24, 0.24, 0)", "numerical_error_eV": 0.08, "quasiparticle_weight_at_valence_top": 0.77, "quasiparticle_weight_at_conduction_bottom": 0.81, "gap_between_the_same_states_in_r²SCAN_eV": 3.43, "gap_between_the_same_states_with_bare_exchange_eV": 10.9, "band_gap_with_spin_orbit_eV": 4.5, "least_direct_gap_with_spin_orbit_eV": 4.57}, "measured": ["Measured: optical gap 3.5 eV.", "Measured: optical gap 3.75 eV (α).", "Measured: smallest direct gap 3.79 eV (alpha-TeO2 (paratellurite), powder, diffuse reflectance spectroscopy)."], "ground_state": {"method": "r²SCAN", "program": "dft", "energy_above_hull_meV_per_atom": 0, "band_gap_eV": 3.43, "band_gap_with_spin_orbit_eV": 3.34, "magnetic_order": "none"}, "notes_on_the_results": {"notes": ["Other k-points, in another valley or along a flat band, lie so near an edge in energy that whether the gap is direct is too close to tell.", "On 32 k-points, with the screening and the empty bands cut off at 100 eV, G₀W₀'s gap is an unconverged 4.30 eV. Extrapolating the mesh, from 16 and 32 points, changes that by +0.01 eV. Extrapolating the basis, by runs with harder PAW files and cutoffs of up to 260 eV on a coarser mesh, and by a remainder that is fitted to higher cutoffs in small cells, changes it by +0.28 eV. An edge lies between the mesh's points, where the correction is interpolated. The numerical error is about ±0.08 eV, mostly from the basis."]}, "run_times": {"this_property": ["G₀W₀@r²SCAN quasiparticle energies with their ground state, 6 runs (12 atoms): from 18 s (4 k-points, 466 bands, 100 eV screening cutoff) to 13 min (4 k-points, 1,777 bands, 260 eV screening cutoff) on 4 vCPUs, summing to 27 min.", "r²SCAN single point with band energies, 2 runs (12 atoms, 75 k-points): 4 s (bands at 5 k-points) and 5 s (bands at 4 k-points) on 4 vCPUs (AMD EPYC).", "r²SCAN+SOC single point with band energies (12 atoms, 75 k-points, with a search for the band edges): 2.2 min on 16 vCPUs (AMD EPYC).", "Together these used 2.4 vCPU-hours."]}}